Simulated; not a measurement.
{"formula": "Sc5Rh6Cu", "space_group": "Immm", "property": "optical response and colour of a metal", "method": {"name": "r²SCAN", "program": "dft", "known_error": "In our tests on 21 metals, its reflectance near 633 nm missed the measured one by 4 percentage points in the median, but by 19 to 28 in copper, TiN and AuAl₂, and in an earlier test by 38 in VN."}, "notes": ["The spectrum is that of independent particles, without local fields or spin–orbit coupling. The free electrons' damping isn't calculated, but taken as 0.1 eV. The transitions between bands are smeared by 0.1 eV, and their lifetimes, which would smooth peaks and dips, are left out.", "A reflectance is a flat surface's at normal incidence, and the colour is that of its mirror reflection in daylight. They and ε are means over polarisations. The film is free-standing and has that mean ε, and the sunlight is AM1.5G. The sphere is far smaller than the wavelength, and a value for a range is a mean over photon energy. The dip is the lowest clear local minimum from 390 to 750 nm, and its place is only rough.", "The lowest plasmon is taken as the first energy at which ε₁ rises through zero with an ε₂ under 2, or under 5 if that zero is sharp. The strongest peak of energy loss can lie far higher. Over 8 eV ε₁ often grazes zero, so the plasmon can be many eV wide, and another zero could have counted. Its energy hasn't been tested against measurement."], "values": {"unscreened_plasma_energy_of_free_electrons_eV": 4.39, "least_unscreened_plasma_energy_over_polarisations_eV": 4.01, "polarisation_of_plasmon_and_onset": "along a", "lowest_plasmon_eV": 10.68, "interband_onset_eV": null, "reflectance_percent": {"450 nm": 39, "550 nm": 48, "633 nm": 54, "650 nm": 56}, "permittivity_at_633_nm": {"ε1": -3.7, "ε2": 14}, "dip_in_reflectance": {"wavelength_nm": 430, "reflectance_percent": 38}, "interband_ε2": {"0.5 eV": 61, "0.75 eV": 40, "1 eV": 43, "1.25 eV": 36, "1.5 eV": 26, "2 eV": 14, "3 eV": 11, "5 eV": 15}, "plasmonic_quality_−ε1/ε2_at_633_nm": 0.26, "colour_CIELAB": {"L*": 75, "a*": 1, "b*": 10, "C*": 10}, "sunlight_absorbed_by_an_opaque_piece_percent": 42, "daylight_through_a_10_nm_film_percent": 33, "width_of_hyperbolic_range_eV": 0.0, "absorption_of_a_small_sphere_in_water_um2_per_um3": {"400 to 700 nm": 18, "700 to 1350 nm": 4.8}, "mean_interband_ε2_from_800_to_2500_nm": 40}, "structure": {"cell": {"a": 4.439, "b": 6.397, "c": 13.342}, "sites": [["Sc", "2a", 0, 0, 0], ["Sc", "4i", 0, 0, 0.3473], ["Sc", "4j", 0.5, 0, 0.1715], ["Rh", "4h", 0, 0.2584, 0.5], ["Rh", "8l", 0, 0.2492, 0.1661], ["Cu", "2d", 0.5, 0, 0.5]], "relaxed_in": "r²SCAN", "starting_structure": "a guess, made by putting other elements into another crystal's structure, and relaxing or resizing it with learned potentials"}, "ground_state": {"method": "r²SCAN", "program": "dft", "energy_above_hull_meV_per_atom": 0, "magnetic_order": "none"}, "notes_on_the_results": {"notes": ["The free electrons' plasma energy is 4.39 eV (4.6 along a, 4.5 along b and 4.0 along c). The plasmon is given for light polarised along a, where the crystal conducts best. That polarisation's ε₁ first rises through zero at 2.24 eV, but with an ε₂ of 12 that is too damped to count as a plasmon. The lowest zero that is sharp, or has little loss, is the plasmon at 10.68 eV.", "Up to 8 eV, the mean ε₂ of the transitions between bands has a local peak of 20 at 4.6 eV. For light polarised along a, the ε₂ of the transitions between bands is already over 1 at 0.3 eV, the lowest energy that is looked at, so no onset is given. A clear window, in which it stays under 1 just above the plasmon, is looked for only where the plasmon lies under 5 eV.", "At 633 nm, depending on the polarisation, it reflects 51% along a, 55% along b and 55% along c, a contrast of 4 points.", "The absorption of a small sphere of it in water has no strong, clear peak between 0.5 and 5 eV. The sphere's plasmon needs ε₁ near −3.5 and a small ε₂.", "From 2.25 eV to 2.55 eV, ε₁ is negative for one polarisation and positive for another, and that is the widest of several such stretches. But to count as hyperbolic it has to be larger in size than ε₂ in both, and no such range is 0.05 eV wide. Within that stretch it comes nearest at 2.43 eV, where ε is 1.8 + 11i along a, −1.8 + 11i along b and 0.14 + 12i along c."]}, "run_times": {"this_property": ["r²SCAN single point with independent-particle optics (12 atoms, 320 k-points, 160-point k-mesh for the optics, 202 bands, k·p interpolation between the k-points): 3.4 min on 4 vCPUs (AMD EPYC)."]}}